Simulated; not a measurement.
{"formula": "NaBi5Nb4O18", "space_group": "Cm", "property": "orbital make-up of the electronic states", "method": {"name": "r²SCAN, with Löwdin's projections of the states", "program": "our DFT code", "known_error": "In our tests on 61 crystals, our DFT code and VASP agreed within 0.05 eV on a centre and 1 point on a share nine times in ten, but another choice of orbitals often changes a share by 10 to 60% of itself, and typically moves a centre by 0.1 eV, or by 0.3 for an early metal's d and 0.7 for a metal's p."}, "notes": ["Our DFT code projects the states on free atoms' orbitals, made orthogonal by Löwdin's method, and our own script averages over energy, so counts and shares are approximate.", "A shell's centre is the mean energy of the middle 80% of its filled states, over all its element's atoms, and its marks are the means around their 10% and 90% points. Its count includes its share of the bonds, so a formally empty shell has one too.", "What a shell has below the lowest energy that is counted, as in the 2s bands of N, O and F, is left out, so its count can be short.", "Energies are from the valence-band top, and states are counted down to −12 eV, or −17 for Bi 6s. A shell may have gaps between its marks, so its centre is a mean and needn't be a level. Weight in a distant band can pull a mark far out, and the centre too.", "The shares of the highest filled and the lowest empty state are means over any states that are degenerate with them. Those within 0.3 eV can differ, since a flatter band nearby can outweigh that state.", "The rest of the states lies in shells that aren't named, such as most elements' outer s, or in no orbital, as between the atoms. Most metals' empty p shells aren't projected on, so their neighbours' counts and shares take in part of that weight.", "These states are calculated without spin–orbit coupling, which would split Bi 6p.", "The remaining notes are on the crystal's structure and ground state.", "With spin–orbit coupling a gap in r²SCAN is usually too narrow, so it needn't be nearer the real one than the gap without."], "values": {"filled_shells": {"Bi 6s": {"electrons_per_atom": 1.8, "centre_eV": -7.83, "lower_mark_eV": -9.6, "upper_mark_eV": -0.7}, "Bi 6p": {"electrons_per_atom": 1.3, "centre_eV": -3.32, "lower_mark_eV": -4.9, "upper_mark_eV": -1.0}, "Nb 4d": {"electrons_per_atom": 2.5, "centre_eV": -3.69, "lower_mark_eV": -5.1, "upper_mark_eV": -1.8}, "O 2p": {"electrons_per_atom": 4.9, "centre_eV": -2.34, "lower_mark_eV": -4.7, "upper_mark_eV": -0.6}}, "shares_within_0.3_eV_of_the_valence_band_top_percent": {"O 2p": 79, "Bi 6s": 13, "Bi 6p": 5, "Nb 4d": 2, "the rest": 2}, "shares_within_0.3_eV_of_the_conduction_band_bottom_percent": {"Nb 4d": 79, "O 2p": 14, "Bi 6p": 3, "the rest": 3}, "shares_of_the_highest_filled_state_percent": {"O 2p": 75, "Bi 6s": 19, "Bi 6p": 4, "Nb 4d": 1, "the rest": 2}, "shares_of_the_lowest_empty_state_percent": {"Nb 4d": 80, "O 2p": 13, "Bi 6p": 4, "the rest": 2}}, "structure": {"cell": {"a": 5.486, "b": 25.037, "c": 5.541, "beta": 90.85}, "sites": [["Na", "2a", 0.0022, 0, -0.0028], ["Bi", "2a", 0.4919, 0, 0.5184], ["Bi", "4b", 0.0441, 0.3008, 0.5439], ["Bi", "4b", 0.4896, 0.3004, 0.0438], ["Nb", "4b", 0.007, 0.416, 0.9744], ["Nb", "4b", 0.0087, 0.0829, 0.4698], ["O", "2a", 0.0952, 0, 0.4261], ["O", "2a", 0.4467, 0, 0.914], ["O", "4b", 0.0881, 0.3439, 0.9362], ["O", "4b", 0.2261, 0.0892, 0.1533], ["O", "4b", 0.2341, 0.4342, 0.2264], ["O", "4b", 0.2507, 0.2507, 0.2584], ["O", "4b", 0.2834, 0.2498, 0.7593], ["O", "4b", 0.3056, 0.4353, 0.7251], ["O", "4b", 0.3229, 0.0846, 0.6423], ["O", "4b", 0.4482, 0.3438, 0.4496]], "relaxed_in": "r²SCAN", "starting_structure": "a calculated one from the Materials Project"}, "ground_state": {"method": "r²SCAN", "program": "our DFT code", "energy_above_hull_meV_per_atom": 0, "magnetic_order": "none"}, "notes_on_the_results": {"notes": ["The remaining notes are on the crystal's structure and ground state.", "Without spin–orbit coupling, a wide gap in r²SCAN of an oxide of Bi is typically within about 10% of the measured edge of absorption."]}, "run_times": {"this_property": ["Our DFT code, r²SCAN single point with density of states (28 atoms, 5×5×5 k-mesh, 1,210-point k-mesh for the density of states): 9.8 min on 16 vCPUs (Intel Xeon)."]}}